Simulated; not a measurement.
{"formula": "Hf3Pt12Ga", "space_group": "P4/mmm", "property": "relaxed structure and formation energy", "method": {"name": "r²SCAN", "program": "our DFT code", "known_error": "On alloys and other crystals with few anions or none in our tests, it missed measured formation enthalpies by 0.05 eV per atom and volumes by 1.5% on average. Its competing phases and elements may have used any of our builds. Put on one zero, their energies agreed within 0.13 meV per atom in nine of ten, but about one magnetic run in fifty ended in another state."}, "notes": ["A learned potential took the relaxation's first steps, and DFT finished it. No distortion of lower symmetry was looked for, except any that an order of spins or orbitals brings, so the crystal may be unstable against one.", "The values with spin–orbit coupling rest on a further run, with no atom moved. All the others leave it out. In our tests on six compounds, our DFT code and VASP differed by 0.01 eV per atom on average in the coupling's effect on the formation energy.", "The hull is built from a list of measured and predicted phases of these elements, in the same method. Most of those were relaxed by a learned potential and then loosely by DFT, which in a few left the potential's cell as it was.", "In our tests the cohesive energies of 22 transition metals missed by 0.4 eV per atom on average, and a compound carries its elements' errors in proportion.", "The states at the Fermi level are averaged over about 0.1 eV.", "A label such as Hf1 counts that element's sites, in the structure's order.", "The formation energy is relative to hcp Hf, fcc Pt and α-Ga.", "Our list of phases has no other structure of this formula, so none was compared."], "structure": {"cell": {"a": 3.989, "c": 15.892}, "sites": [["Hf", "1a", 0, 0, 0], ["Hf", "2g", 0, 0, 0.255], ["Pt", "1c", 0.5, 0.5, 0], ["Pt", "1d", 0.5, 0.5, 0.5], ["Pt", "2h", 0.5, 0.5, 0.2521], ["Pt", "4i", 0, 0.5, 0.1262], ["Pt", "4i", 0, 0.5, 0.3775], ["Ga", "1b", 0, 0, 0.5]], "relaxed_in": "r²SCAN", "before_relaxation": {"source": "a calculated one from the Alexandria database", "space_group": "P4/mmm", "cell": {"a": 4.015, "c": 16.014}, "sites": [["Hf", "1a", 0, 0, 0], ["Hf", "2g", 0, 0, 0.2551], ["Pt", "1c", 0.5, 0.5, 0], ["Pt", "1d", 0.5, 0.5, 0.5], ["Pt", "2h", 0.5, 0.5, 0.2519], ["Pt", "4i", 0, 0.5, 0.1261], ["Pt", "4i", 0, 0.5, 0.3769], ["Ga", "1b", 0, 0, 0.5]]}}, "values": {"formation_energy_eV_per_atom": -0.993, "energy_above_hull_meV_per_atom": 0, "cohesive_energy_eV_per_atom": 6.62, "band_gap_eV": 0.0, "states_at_fermi_level_per_eV_per_atom": 0.29, "unenhanced_sommerfeld_coefficient_mJ_per_K2_per_mol_of_atoms": 0.68, "density_g_per_cm3": 19.35, "volume_Å3_per_atom": 15.8, "magnetic_order": "none", "formation_energy_with_spin_orbit_eV_per_atom": -0.963, "band_gap_with_spin_orbit_eV": 0.0, "states_at_fermi_level_with_spin_orbit_per_eV_per_atom": 0.3, "dimensions_of_bonding": 3, "is_polar": false, "nearest_neighbours_Å": {"Hf–Pt": 2.79, "Pt–Ga": 2.79, "Pt–Pt": 2.79}, "neighbours": {"Hf1 and Hf2": "12 Pt at 2.79 to 2.86 Å [cuboctahedron]", "Pt1, Pt3 and Pt4": "4 Hf at 2.82 to 2.86 Å and 8 Pt at 2.82 to 2.83 Å [cuboctahedron]", "Pt2": "8 Pt at 2.79 Å and 4 Ga at 2.82 Å [cuboctahedron]", "Pt5": "2 Hf at 2.79 Å, 8 Pt (2 at 2.79 and 6 at 2.82 Å) and 2 Ga at 2.79 Å [cuboctahedron]", "Ga": "12 Pt (8 at 2.79 and 4 at 2.82 Å) [cuboctahedron]"}, "shortest_distances_of_other_pairs_Å": {"Hf–Ga": 3.89, "Hf–Hf": 3.99, "Ga–Ga": 3.99}, "lowest_mixture_of_other_formulas": [{"formula": "Hf4Pt15Ga", "space_group": "P4/mmm", "share_of_atoms": 0.625, "formation_energy_eV_per_atom": -1.024, "structure_is_by_analogy": true}, {"formula": "Hf2Pt9Ga", "space_group": "P4/mmm", "share_of_atoms": 0.375, "formation_energy_eV_per_atom": -0.939, "structure_is_from": "Alexandria"}], "energy_above_that_mixture_meV_per_atom": 0}, "notes_on_the_results": {"notes": ["The relaxed crystal is itself among the listed phases, one from Alexandria.", "No lower state came from starting with parallel spins."]}, "run_times": {"relaxation_and_ground_state": ["The learned potential PET-MAD, first guess at the structure, which DFT may not use (16 atoms): 10 s on 4 vCPUs (Intel Xeon).", "Our DFT code, r²SCAN single point, 2 runs (16 atoms): 13 s (32 k-points, spin-polarised) and 13 s (243 k-points, light settings) on 4 vCPUs (AMD EPYC).", "Our DFT code, r²SCAN single point, 3 runs (16 atoms): from 11 s (243 k-points, spin-polarised, light settings) to 25 s (864 k-points) on 16 vCPUs (AMD EPYC), summing to 48 s.", "Our DFT code, r²SCAN relaxation (16 atoms, 196 k-points, 4 steps): 9 s on 16 vCPUs (AMD EPYC).", "Our DFT code, r²SCAN single point with band energies (16 atoms, 196 k-points, bands at 111 k-points): 15 s on 16 vCPUs (AMD EPYC).", "Our DFT code, r²SCAN single point with density of states (16 atoms, 98 k-points, 784-point k-mesh for the density of states): 13 s on 16 vCPUs (AMD EPYC).", "Our DFT code, r²SCAN+SOC single point with density of states (16 atoms, 98 k-points, 784-point k-mesh for the density of states): 50 s on 16 vCPUs (AMD EPYC).", "Together these used 38 vCPU-minutes."]}}